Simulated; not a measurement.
{"formula": "Er3ONS2", "space_group": "C2/m", "property": "orbital make-up of the electronic states", "method": {"name": "r²SCAN, with Löwdin's projections of the states", "program": "our DFT code", "known_error": "In our tests on 61 crystals, our DFT code and VASP agreed within 0.05 eV on a centre and 1 point on a share nine times in ten, but another choice of orbitals often changes a share by 10 to 60% of itself, and typically moves a centre by 0.1 eV, or by 0.3 for an early metal's d and 0.7 for a metal's p."}, "notes": ["Our DFT code projects the states on free atoms' orbitals, made orthogonal by Löwdin's method, and our own script averages over energy, so counts and shares are approximate.", "A shell's centre is the mean energy of the middle 80% of its filled states, over all its element's atoms, and its marks are the means around their 10% and 90% points. Its count includes its share of the bonds, so a formally empty shell has one too.", "What a shell has below the lowest energy that is counted, as in the 2s bands of N, O and F, is left out, so its count can be short.", "Energies are from the valence-band top, and states are counted down to −12 eV. A shell may have gaps between its marks, so its centre is a mean and needn't be a level. Weight in a distant band can pull a mark far out, and the centre too.", "The shares of the highest filled and the lowest empty state are means over any states that are degenerate with them. Those within 0.3 eV can differ, since a flatter band nearby can outweigh that state.", "The rest of the states lies in shells that aren't named, such as most elements' outer s, or in no orbital, as between the atoms. Most metals' empty p shells aren't projected on, so their neighbours' counts and shares take in part of that weight.", "The d shell of Er is wide enough to take in part of the neighbours' states, so its weight in the filled states can be too high.", "The remaining notes are on the crystal's structure and ground state.", "Er is calculated as trivalent, with its 4f electrons held in the core, so their moment and levels are left out. Its PAW file is pslibrary's, regenerated with an added f projector that was set by agreement with VASP.", "The gap in r²SCAN is usually too narrow, but the 4f levels that are left out, above all Pr's and Tb's, can really lie inside a wide gap, and make the real one narrower still."], "structure": {"cell": {"a": 14.973, "b": 3.769, "c": 9.406, "beta": 99.73}, "sites": [["Er", "4i", 0.0534, 0, 0.2619], ["Er", "4i", 0.196, 0, 0.6723], ["Er", "4i", 0.3903, 0, 0.0565], ["O", "4i", 0.4594, 0, 0.8619], ["N", "4i", 0.0941, 0, 0.8051], ["S", "4i", 0.2157, 0, 0.1517], ["S", "4i", 0.3648, 0, 0.5303]], "relaxed_in": "r²SCAN", "starting_structure": "a calculated one, made by putting other elements into a structure from the Materials Project or the Crystallography Open Database and relaxing it with the learned potential PET-OMat"}, "values": {"filled_shells": {"Er 5d": {"electrons_per_atom": 1.6, "centre_eV": -2.78, "lower_mark_eV": -9.1, "upper_mark_eV": -0.8}, "O 2p": {"electrons_per_atom": 4.9, "centre_eV": -3.02, "lower_mark_eV": -4.1, "upper_mark_eV": -1.3}, "N 2p": {"electrons_per_atom": 4.1, "centre_eV": -1.01, "lower_mark_eV": -2.4, "upper_mark_eV": -0.4}, "S 3p": {"electrons_per_atom": 4.8, "centre_eV": -2.17, "lower_mark_eV": -3.6, "upper_mark_eV": -0.8}}, "shares_within_0.3_eV_of_the_valence_band_top_percent": {"N 2p": 47, "S 3p": 29, "O 2p": 12, "Er 5d": 10, "the rest": 3}, "shares_within_0.3_eV_of_the_conduction_band_bottom_percent": {"Er 5d": 78, "S 3p": 8, "O 2p": 3, "N 2p": 2, "the rest": 9}, "shares_of_the_highest_filled_state_percent": {"N 2p": 42, "S 3p": 34, "O 2p": 14, "Er 5d": 8, "the rest": 2}, "shares_of_the_lowest_empty_state_percent": {"Er 5d": 76, "S 3p": 9, "N 2p": 4, "O 2p": 2, "the rest": 9}}, "ground_state": {"method": "r²SCAN", "program": "our DFT code", "energy_above_hull_meV_per_atom": 7, "magnetic_order_without_4f_moments": "none"}, "run_times": {"this_property": ["Our DFT code, r²SCAN single point with density of states (14 atoms, 147 k-points, 1,350-point k-mesh for the density of states): 71 s on 16 vCPUs (Intel Xeon)."]}}